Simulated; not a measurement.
{"formula": "Ba2Ag5In5", "space_group": "Pmmm", "property": "plasma frequency and Fermi velocity", "method": {"name": "r²SCAN", "program": "The DFT code and BoltzTraP2 26.3.1", "known_error": "In our tests on 28 metals, its plasma frequencies missed the measured ones by 13% in the median and were mostly too high, most of all in the magnets Fe and FeSn, at 1.7 and 2.6 times the measured."}, "notes": ["BoltzTraP2 interpolated the bands from 2079 irreducible k-points. The sums over the Fermi surface are at 300 K, without spin–orbit coupling. The plasma frequency is Drude's, unscreened. All electrons are taken to have one mean free path λ, which isn't calculated. Correlations that make electrons heavier are left out."], "values": {"plasma_frequency_eV": 4.24, "rms_fermi_velocity_1e5_m_per_s": 6.29, "resistivity_times_mean_free_path_1e-16_ohm_m2": 19.1, "lowest_plasma_frequency_eV": 3.39, "highest_plasma_frequency_eV": 5.34, "resistivity_times_mean_free_path_along_best_axis_1e-16_ohm_m2": 13.7, "resistivity_times_mean_free_path_along_worst_axis_1e-16_ohm_m2": 25.8}, "structure": {"cell": {"a": 4.615, "b": 6.061, "c": 10.924}, "sites": [["Ba", "1a", 0, 0, 0], ["Ba", "1g", 0, 0.5, 0.5], ["Ag", "1d", 0.5, 0, 0.5], ["Ag", "4v", 0.5, 0.248, 0.2563], ["In", "1f", 0.5, 0.5, 0], ["In", "2q", 0, 0, 0.3351], ["In", "2r", 0, 0.5, 0.1838]], "relaxed_in": "r²SCAN", "starting_structure": "a calculated one from the Alexandria database"}, "ground_state": {"method": "r²SCAN", "program": "dft", "energy_above_hull_meV_per_atom": 89, "magnetic_order": "none"}, "notes_on_the_results": {"notes": ["The plasma frequency is 5.34 eV along a, 3.74 along b and 3.39 along c, with a root mean square of 4.24. On their own k-mesh, these sums have 0.44 states per eV and atom at the Fermi level.", "The resistivity times λ is 13.7 × 10⁻¹⁶ Ω m² along a, 22.1 along b and 25.8 along c, with a harmonic mean of 19.1.", "The remaining notes are on the crystal's structure and ground state.", "Another structure of this formula, one built by analogy with a form of Ba₂Ag₅Al₅, in space group Amm2, lies 25 meV per atom below the crystal."]}, "run_times": {"this_property": ["r²SCAN single point with band energies, 10 runs (12 atoms, 150 k-points): from 13 s (bands at 56 k-points) to 80 s (bands at 320 k-points) on 16 vCPUs (Intel Xeon), summing to 7.3 min.", "BoltzTraP2, band interpolation and Boltzmann transport, 5 runs (12 atoms): from 3 s (7 bands, 56 irreducible k-points) to 26 s (8 bands, 2,079 irreducible k-points) on 4 vCPUs (AMD EPYC), summing to 47 s.", "Together these used 2.0 vCPU-hours."]}}